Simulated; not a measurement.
{"material": "amorphous SiO₂/largely crystalline HfO₂ with an oxide layer of 75% Sc and 25% In", "family": "dipole layers between amorphous silica and largely crystalline hafnia", "design": {"dopant": "Sc", "codopant": "In", "share": 25}, "added_cations_1e14_per_cm2": {"In": 1.81, "Sc": 5.44}, "method": "Learned potentials made this structure. NEP89 quenched the two films, and PET-MAD relaxed them, and then, with every mass set to 25 u, melted the middle of the stack at 5000 K, held it at 3200 K for 4.5 ps, cooled it to 1400 K in 9 ps and then to 100 K, and relaxed it. r²SCAN at 500 eV (PAW, Γ point, dipole correction) then relaxed it for up to 12 steps, towards 0.12 eV/Å. Atoms tagged 0 stayed where the potentials put them, and those tagged 2 moved as one body. The undoped stacks' and crystalline oxides' values were calculated beforehand in the DFT code, with the same PAW files. A threshold shift is the vacuum step of a blank, which is the same stack with a layer of HfO₂, less this stack's.", "check_against_measurements": "This method missed its check: for six elements, differences between mean shifts were 0.32 V off, where 0.25 was allowed and predicting no change gives 0.44. That supports a large change's direction, and not its size. The other quantities are unchecked. No measured shift was compared for In. Measured with Sc alone, in other stacks: −0.05 V for a whole film of its oxide, with fixed charge taken out (Adachi et al., ECS Transactions 11(4), 157, 2007).", "limits": "There is no silicon channel, gate metal or fixed charge, and the layer was put at the interface by hand. The potentials have no explicit long-range electrostatics. PET-MAD's energies favour large dipoles more than r²SCAN's do, so it probably exaggerates differences between layers. The slab's free faces can set its gap. The melt's height is fixed by an assumed volume for each oxide, which the added thickness mostly repeats.", "note": "This is one small glass. Its step scatters from glass to glass by 0.6 to 1.2 V, depending on the layer, so only the mean of many is a prediction. A state's shares are as the DFT code divides it among the atoms, and another division would give other shares.", "zero_of_the_shifts": "The blank only adds HfO₂ to HfO₂, which should shift nothing, yet its vacuum step lies 0.26 ± 0.05 V from that of the stack with no layer, for an unknown cause. So the zero of these shifts is unsure by about that much, and those from the blank were mostly more negative than the measured ones. This layer's mean shift is negative from the blank and positive from the stack with no layer, so the calculation doesn't show which way it moves a threshold.", "threshold_shift_of_all_cells_V": {"mean": -0.006, "standard_error": 0.071, "cells": 124, "mean_from_the_stack_with_no_layer": 0.261}, "r2SCAN": {"vacuum_step_hafnia_less_silica_eV": 0.465, "slab_gap_eV": 1.724, "highest_filled_state_shares": {"Si": 0.0, "O": 0.96, "Hf": 0.04, "Sc": 0.0, "In": 0.0}, "lowest_empty_state_shares": {"Si": 0.04, "O": 0.47, "Hf": 0.02, "Sc": 0.03, "In": 0.44}, "threshold_shift_V": -2.486, "largest_force_left_eV_per_angstrom": 0.111, "dopants": {"In": {"effective_coordination_number": 3.96, "oxygen_bond_angstrom": 2.061, "share_of_its_oxygens_on_Si": 0.75, "share_of_its_oxygens_on_Hf": 0.25}, "Sc": {"effective_coordination_number": 4.5, "oxygen_bond_angstrom": 2.06, "share_of_its_oxygens_on_Si": 0.29, "share_of_its_oxygens_on_Hf": 0.75}}, "Si_O_Si_bridges": 42, "oxygens_on_one_Si": 12, "O_O_bonds": 0}, "structure_from_the_learned_potentials": {"cell_angstrom": [10.5, 10.5, 29.0], "elements": "Si O O Si O O Si O O O O O O O O O O O Si Si O Si O O O O Si Si O O Si O O Si Si O Si O Si Si O O O O Si Si O O O O O O O Si Si O O O Si Si Si O O Si O O O Si O O O Si O Hf Hf O Hf O O O Hf O O Hf O O O O O O Hf Hf Hf O O O O Hf O Hf Hf O O Hf Hf O O Hf O Hf Hf O Hf O Hf O Hf O O O O O Hf O O Hf O O O Hf O O O O O O O O O O O Hf O Hf Sc O O O O Sc Sc Sc O Sc In O O In Sc O O O O O", "tags": "11011001011100100110111101100100010001010000011110010010001101101000101011122212211221222112121122221112122112222112111122112212112121122122111211111111111111111111", "positions_angstrom": [[6.001, 9.48, 11.579], [3.544, 6.675, 9.953], [6.627, 9.704, 5.519], [9.227, 1.132, 11.103], [7.971, 6.14, 12.341], [6.718, 4.893, 7.713], [4.509, 2.993, 8.426], [5.876, 2.933, 9.29], [7.6, 8.615, 7.811], [9.547, 0.113, 12.384], [5.422, 5.731, 11.628], [6.601, 9.619, 10.061], [5.556, 5.339, 5.376], [1.045, 4.351, 6.037], [3.704, 9.893, 10.026], [8.348, 3.036, 8.377], [1.243, 9.675, 5.65], [7.52, 4.616, 10.341], [3.669, 3.491, 14.762], [0.204, 8.68, 6.427], [4.964, 8.26, 11.703], [8.8, 9.327, 13.073], [2.416, 10.171, 12.347], [1.095, 9.115, 10.495], [4.457, 6.346, 7.496], [5.32, 0.306, 12.272], [4.197, 6.834, 11.439], [7.862, 9.688, 6.596], [9.864, 2.401, 6.34], [1.894, 3.701, 10.822], [4.021, 10.445, 8.536], [7.293, 3.114, 5.928], [2.915, 6.08, 5.403], [1.104, 2.626, 9.955], [3.371, 5.82, 8.558], [4.822, 3.277, 6.847], [7.117, 3.914, 8.957], [9.589, 0.266, 9.749], [1.555, 5.878, 6.292], [6.954, 5.924, 11.096], [3.652, 4.265, 8.976], [3.831, 10.454, 5.416], [1.917, 5.953, 7.874], [3.85, 1.557, 8.625], [6.113, 4.17, 6.375], [2.266, 10.258, 10.745], [6.878, 7.063, 9.951], [9.069, 8.313, 9.952], [7.331, 9.103, 12.435], [1.891, 1.73, 6.269], [5.171, 9.845, 7.554], [5.393, 2.335, 17.635], [8.015, 0.734, 7.085], [0.844, 2.901, 6.773], [9.435, 6.4, 13.008], [9.223, 9.119, 5.918], [2.683, 10.059, 7.7], [0.941, 3.118, 8.387], [10.286, 9.293, 9.519], [7.531, 8.432, 9.407], [2.395, 0.167, 6.214], [3.073, 6.817, 12.617], [9.326, 5.904, 14.594], [8.362, 2.306, 6.906], [1.739, 1.127, 10.095], [4.749, 7.971, 5.497], [0.517, 7.113, 6.035], [4.431, 6.442, 5.882], [9.772, 8.017, 12.796], [0.293, 8.938, 8.034], [10.229, 2.432, 10.937], [5.069, 9.499, 5.955], [10.277, 0.165, 19.603], [6.247, 1.97, 19.502], [9.212, 1.021, 18.077], [3.688, 9.13, 21.804], [4.805, 7.382, 22.093], [6.17, 0.379, 23.566], [3.24, 8.831, 14.342], [3.686, 5.635, 21.805], [4.803, 0.38, 22.091], [0.81, 8.113, 14.954], [2.439, 2.983, 13.85], [7.469, 9.124, 23.194], [3.688, 2.132, 21.803], [10.36, 5.706, 17.599], [8.938, 5.628, 21.805], [6.214, 2.124, 21.607], [8.613, 0.374, 23.616], [7.699, 0.49, 16.714], [10.026, 7.204, 16.3], [2.22, 9.129, 23.198], [0.983, 5.688, 19.524], [3.364, 3.882, 23.617], [0.332, 0.66, 16.813], [8.038, 2.648, 18.821], [8.613, 3.873, 23.615], [4.802, 3.883, 22.091], [8.618, 7.376, 23.622], [7.465, 2.124, 23.192], [6.96, 9.178, 15.871], [9.667, 3.03, 16.868], [10.423, 3.081, 14.273], [2.217, 2.131, 23.193], [6.61, 6.445, 17.291], [0.921, 3.881, 23.567], [8.939, 9.124, 21.804], [0.936, 8.975, 19.452], [5.95, 8.564, 17.7], [10.057, 7.376, 22.096], [10.053, 3.876, 22.092], [0.968, 9.119, 21.614], [7.468, 5.625, 23.194], [2.594, 9.532, 18.246], [6.266, 9.263, 19.592], [3.369, 7.383, 23.624], [1.901, 9.368, 16.328], [10.246, 7.401, 19.975], [7.476, 2.633, 14.536], [5.028, 7.669, 19.957], [6.216, 9.122, 21.61], [6.176, 7.376, 23.567], [4.038, 3.971, 18.109], [5.0, 3.579, 19.844], [6.171, 3.879, 23.565], [2.217, 5.631, 23.197], [2.239, 7.263, 19.501], [0.964, 2.124, 21.609], [2.328, 4.396, 18.851], [8.871, 3.862, 15.241], [6.215, 5.626, 21.609], [7.615, 4.824, 16.548], [0.966, 5.625, 21.611], [2.438, 0.596, 15.331], [3.087, 3.203, 16.301], [3.363, 0.382, 23.616], [8.937, 2.123, 21.801], [5.576, 10.471, 15.134], [0.926, 7.375, 23.572], [0.922, 0.381, 23.567], [5.068, 0.312, 19.897], [8.805, 4.476, 18.416], [7.612, 0.213, 19.276], [10.053, 0.375, 22.092], [1.185, 2.14, 15.758], [4.86, 2.368, 14.331], [0.215, 5.706, 12.382], [4.141, 5.001, 14.668], [8.557, 9.394, 14.641], [3.802, 0.187, 13.934], [1.726, 8.274, 13.107], [4.076, 6.984, 14.927], [8.213, 7.733, 16.769], [6.228, 1.681, 15.975], [1.003, 3.835, 12.628], [3.038, 7.604, 16.513], [7.559, 5.902, 18.908], [6.471, 1.93, 12.877], [3.761, 7.752, 18.395], [10.084, 4.205, 19.902], [0.32, 8.561, 17.494], [7.746, 1.7, 11.342], [5.959, 7.424, 15.361], [4.746, 5.763, 17.641]]}, "structure_after_r2SCAN": {"cell_angstrom": [10.5, 10.5, 29.0], "elements": "Si O O Si O O Si O O O O O O O O O O O Si Si O Si O O O O Si Si O O Si O O Si Si O Si O Si Si O O O O Si Si O O O O O O O Si Si O O O Si Si Si O O Si O O O Si O O O Si O Hf Hf O Hf O O O Hf O O Hf O O O O O O Hf Hf Hf O O O O Hf O Hf Hf O O Hf Hf O O Hf O Hf Hf O Hf O Hf O Hf O O O O O Hf O O Hf O O O Hf O O O O O O O O O O O Hf O Hf Sc O O O O Sc Sc Sc O Sc In O O In Sc O O O O O", "tags": "11011001011100100110111101100100010001010000011110010010001101101000101011122212211221222112121122221112122112222112111122112212112121122122111211111111111111111111", "positions_angstrom": [[6.02, 9.526, 11.536], [3.563, 6.694, 9.926], [6.627, 9.704, 5.519], [9.235, 1.197, 10.987], [8.014, 6.185, 12.292], [6.718, 4.893, 7.713], [4.509, 2.993, 8.426], [5.876, 2.936, 9.283], [7.6, 8.615, 7.811], [9.569, 0.172, 12.242], [5.449, 5.76, 11.592], [6.605, 9.652, 10.012], [5.556, 5.339, 5.376], [1.045, 4.351, 6.037], [3.696, 9.903, 10.018], [8.348, 3.036, 8.377], [1.243, 9.675, 5.65], [7.524, 4.628, 10.328], [3.783, 3.58, 14.642], [0.204, 8.68, 6.427], [4.994, 8.292, 11.65], [8.84, 9.407, 12.976], [2.431, 10.266, 12.32], [1.103, 9.166, 10.476], [4.457, 6.346, 7.496], [5.353, 0.373, 12.167], [4.231, 6.863, 11.407], [7.862, 9.688, 6.596], [9.864, 2.401, 6.34], [1.938, 3.732, 10.771], [4.021, 10.445, 8.536], [7.293, 3.114, 5.928], [2.915, 6.08, 5.403], [1.114, 2.661, 9.95], [3.371, 5.82, 8.558], [4.822, 3.277, 6.847], [7.117, 3.914, 8.957], [9.62, 0.325, 9.638], [1.555, 5.878, 6.292], [6.981, 5.952, 11.074], [3.652, 4.265, 8.976], [3.831, 10.454, 5.416], [1.917, 5.953, 7.874], [3.85, 1.557, 8.625], [6.113, 4.17, 6.375], [2.267, 10.313, 10.73], [6.908, 7.075, 9.914], [9.075, 8.375, 9.962], [7.353, 9.146, 12.383], [1.891, 1.73, 6.269], [5.171, 9.845, 7.554], [5.517, 2.443, 17.488], [8.015, 0.734, 7.085], [0.844, 2.901, 6.773], [9.499, 6.476, 12.906], [9.223, 9.119, 5.918], [2.683, 10.059, 7.7], [0.941, 3.118, 8.387], [10.295, 9.337, 9.508], [7.543, 8.458, 9.406], [2.395, 0.167, 6.214], [3.107, 6.844, 12.57], [9.46, 5.967, 14.481], [8.362, 2.306, 6.906], [1.749, 1.166, 10.061], [4.749, 7.971, 5.497], [0.517, 7.113, 6.035], [4.431, 6.442, 5.882], [9.795, 8.091, 12.707], [0.293, 8.938, 8.034], [10.227, 2.493, 10.867], [5.069, 9.499, 5.955], [10.405, 0.256, 19.461], [6.353, 2.067, 19.366], [9.307, 1.107, 17.966], [3.822, 9.22, 21.652], [4.94, 7.471, 21.941], [6.305, 0.468, 23.414], [3.349, 8.908, 14.239], [3.821, 5.725, 21.653], [4.938, 0.47, 21.939], [0.896, 8.207, 14.836], [2.572, 3.072, 13.71], [7.603, 9.214, 23.042], [3.822, 2.222, 21.651], [10.493, 5.772, 17.454], [9.073, 5.717, 21.653], [6.349, 2.214, 21.455], [8.748, 0.464, 23.464], [7.788, 0.58, 16.589], [10.155, 7.286, 16.198], [2.355, 9.218, 23.046], [1.118, 5.772, 19.391], [3.498, 3.972, 23.465], [0.442, 0.735, 16.676], [8.149, 2.734, 18.696], [8.747, 3.963, 23.463], [4.937, 3.973, 21.939], [8.752, 7.466, 23.47], [7.6, 2.214, 23.04], [7.056, 9.27, 15.748], [9.76, 3.103, 16.732], [10.553, 3.176, 14.166], [2.352, 2.22, 23.041], [6.745, 6.519, 17.14], [1.056, 3.971, 23.415], [9.074, 9.214, 21.652], [1.068, 9.061, 19.336], [6.087, 8.649, 17.557], [10.192, 7.466, 21.944], [10.188, 3.966, 21.94], [1.103, 9.209, 21.462], [7.603, 5.715, 23.042], [2.724, 9.624, 18.111], [6.394, 9.354, 19.456], [3.504, 7.473, 23.472], [1.993, 9.472, 16.239], [10.378, 7.486, 19.81], [7.601, 2.692, 14.382], [5.151, 7.762, 19.796], [6.351, 9.212, 21.458], [6.31, 7.466, 23.415], [4.162, 4.07, 17.97], [5.123, 3.679, 19.693], [6.306, 3.969, 23.413], [2.352, 5.721, 23.045], [2.366, 7.358, 19.362], [1.099, 2.214, 21.457], [2.456, 4.483, 18.706], [8.97, 3.923, 15.111], [6.35, 5.716, 21.457], [7.709, 4.891, 16.391], [1.1, 5.714, 21.459], [2.559, 0.692, 15.244], [3.19, 3.299, 16.17], [3.498, 0.472, 23.464], [9.072, 2.213, 21.649], [5.68, 10.556, 14.989], [1.061, 7.465, 23.42], [1.057, 0.47, 23.414], [5.197, 0.402, 19.737], [8.934, 4.55, 18.275], [7.743, 0.293, 19.133], [10.188, 0.465, 21.94], [1.296, 2.217, 15.653], [4.962, 2.451, 14.219], [0.258, 5.804, 12.213], [4.277, 5.079, 14.53], [8.662, 9.555, 14.538], [3.898, 0.268, 13.855], [1.81, 8.352, 13.058], [4.179, 7.064, 14.834], [8.33, 7.797, 16.574], [6.339, 1.767, 15.844], [1.128, 3.998, 12.589], [3.085, 7.658, 16.389], [7.693, 5.987, 18.744], [6.519, 2.01, 12.758], [3.888, 7.808, 18.25], [10.206, 4.296, 19.746], [0.419, 8.66, 17.375], [7.745, 1.739, 11.188], [6.057, 7.527, 15.214], [4.86, 5.859, 17.474]]}, "run_times": ["melt and quench of 2 cells with the learned potential PET-MAD, 64 runs (164 atoms): 2,433 to 5,319 s each on 4 vCPUs (AMD EPYC, Intel Xeon).", "r²SCAN relaxation, 126 runs (164 atoms): 102 to 1,076 s each on 16 vCPUs (AMD EPYC, Intel Xeon).", "HSE06 single point, 4 runs (164 atoms): 652 to 1,494 s each on 16 vCPUs (AMD EPYC, Intel Xeon)."]}